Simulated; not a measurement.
{"guest": "Pt", "face": "W(110)", "about": "Pt in place of W, from the face inwards. That bears on whether it gathers at the face of a growing film of W, or is buried in it.", "method": "Plane-wave PAW DFT in VASP 6.6.1, with its usual datasets at 450 eV. rev-vdW-DF2 made the structures, from the proposals of the learned potential PET-MAD. RPBE, BEEF-vdW and r²SCAN+rVV10 are single points on those, with all lengths scaled to each one's own lattice. The face is an ideal one, in a small cell with no other defect, and energies are electronic unless they say otherwise. The slab is W48, 11.1 Å thick with its lowest 16 atoms held, in a cell of 0.57 nm² by 24.7 Å. Its k-mesh is 3×3 for structures and 5×5 for energies, which are extrapolated from a Gaussian smearing of 0.2 eV, and have a dipole correction. The slab's runs have no spin, and each state was tested for a magnet from one start in rev-vdW-DF2. Against rev-vdW-DF2's, lengths are +0.8% in RPBE, +0.5% in BEEF-vdW, -0.1% in r²SCAN+rVV10. The guest is counted from solid Pt, and the atom that it replaces from solid W.", "search": "One W atom was replaced in each of 3 of its planes. At each site, PET-MAD relaxed 32 starts up to 1.5 Å off the site, and DFT the lowest one or two that stayed within 2.4 Å of it and left the other atoms on theirs. Any structure in which whole planes of the film had slid was set aside, even if lower, since these values are for the unfaulted film. The guest may be lower between the atoms, on top of the face, or where a neighbour has filled the site, none of which is sought here, and nor is any barrier.", "known_errors": ["Our check against measurements, mostly quoted ones, had only lone atoms in pure metals, with no halogen and only two on a lattice site. It added the interstitials' zero-point energies. For the deepest H's energy against the enthalpy of solution in the bulk, in 14 cases (H), rev-vdW-DF2 was off by a mean 0.11 eV (24% of their mean size), and by 21% in the changes between them, which met our mark. The first figure is 42% in RPBE, 52% in BEEF-vdW and 23% in r²SCAN+rVV10. For the face's state against the deepest, beside the enthalpy of segregation, in 15 cases (C, S, Si and H), rev-vdW-DF2 was off by a mean 0.29 eV (23% of their mean size), and by 56% in the changes between them, which missed our mark. The first figure is 25% in RPBE, 25% in BEEF-vdW and 30% in r²SCAN+rVV10. Those on a lattice site were off by 0.70 eV (50%) and 0.75 eV (79%), against measurements that we had marked beforehand as weak.", "In random samples, the differences between a case's states and tops moved by a mean 0.01 eV (1% of their mean size) and at most 0.10 eV, in 174 cases, with two more k-points each way in rev-vdW-DF2. Lone atoms' formation energies then moved by a mean 0.01 eV (1% of their mean size) and at most 0.14 eV, in 171 cases. The Bader charges' grid wasn't tested.", "Our DFT code, a second code with its own datasets, differed on the energies between states and tops by a mean 0.02 eV (1% of their mean size) and at most 0.14 eV, in 122 cases, and in r²SCAN+rVV10 by a mean 0.02 eV (1% of their mean size) and at most 0.15 eV, in 122 cases. It didn't repeat the formation energies.", "On lattice sites, a larger slab moved those differences in rev-vdW-DF2 by a mean 0.11 eV (13% of their mean size) and at most 0.53 eV, in 18 cases, and the formation energies by a mean 0.09 eV (5% of their mean size) and at most 0.59 eV, in 20 cases.", "Between the atoms, a larger slab moved those differences in rev-vdW-DF2 by a mean 0.08 eV (4% of their mean size) and at most 0.37 eV, in 9 cases, and the formation energies by a mean 0.05 eV (4% of their mean size) and at most 0.20 eV, in 9 cases.", "With three times the starts, on the same potential, 1 of 119 states and 1 of 15 tops were new or over 0.05 eV lower."], "sites": [{"site_under_the_outermost_atoms_Å": 0.0, "the_guest_lies": "in the site", "formation_energy_eV": {"rev-vdW-DF2": -0.82, "RPBE": -0.85, "BEEF-vdW": -0.83, "r²SCAN+rVV10": -0.81, "range": "0.04 eV, 5% of their mean size", "signs": "agree"}, "energy_over_that_at_4.4_Å_eV": {"rev-vdW-DF2": -1.67, "RPBE": -1.72, "BEEF-vdW": -1.78, "r²SCAN+rVV10": -1.78, "range": "0.11 eV, 6% of their mean size", "signs": "agree"}, "in_rev-vdW-DF2": {"move_off_the_site_Å": 0.0, "height_over_the_clean_face's_outermost_atoms_Å": 0.0, "nearest_neighbours_Å": {"W": [2.73, 2.73, 2.81, 2.81, 2.81, 2.81, 3.09, 3.09, 3.16, 3.16]}, "bader_charge_e": -1.1, "largest_move_of_a_film_atom_Å": 0.06, "it_and_its_neighbours_Å": "Pt 0.00 0.00 0.00; W -1.32 0.93 -2.20; W 1.32 -0.93 -2.20; W 0.01 2.81 0.01; W -2.64 -0.95 0.01; W 2.64 0.95 0.01; W -0.01 -2.81 0.01; W 1.28 1.81 -2.15; W -1.28 -1.81 -2.15; W -2.58 1.82 -0.01; W 2.58 -1.82 0.00"}}, {"site_under_the_outermost_atoms_Å": 2.2, "the_guest_lies": "in the site", "formation_energy_eV": {"rev-vdW-DF2": 0.8, "RPBE": 0.84, "BEEF-vdW": 0.9, "r²SCAN+rVV10": 0.95, "range": "0.15 eV, 17% of their mean size", "signs": "agree"}, "energy_over_that_at_4.4_Å_eV": {"rev-vdW-DF2": -0.04, "RPBE": -0.03, "BEEF-vdW": -0.04, "r²SCAN+rVV10": -0.02, "range": "0.02 eV, of values near zero", "signs": "too near zero to tell"}, "in_rev-vdW-DF2": {"move_off_the_site_Å": 0.09, "height_over_the_clean_face's_outermost_atoms_Å": -2.26, "nearest_neighbours_Å": {"W": [2.73, 2.73, 2.77, 2.77, 2.78, 2.78, 2.85, 2.85, 3.08, 3.08, 3.11, 3.12, 3.12, 3.12]}, "bader_charge_e": -1.09, "largest_move_of_a_film_atom_Å": 0.1, "it_and_its_neighbours_Å": "Pt 0.00 0.00 -2.26; W -1.32 0.93 -4.46; W 1.32 -0.93 -4.46; W 0.01 2.77 -2.14; W -2.61 -0.93 -2.14; W 2.61 0.93 -2.14; W 0.00 -2.77 -2.14; W -1.36 0.96 0.06; W 1.36 -0.96 0.06; W 1.28 1.81 -4.39; W -1.28 -1.81 -4.39; W -2.54 1.80 -2.16; W 2.54 -1.80 -2.16; W 1.28 1.80 -0.05; W -1.27 -1.80 -0.05"}}, {"site_under_the_outermost_atoms_Å": 4.4, "the_guest_lies": "in the site", "formation_energy_eV": {"rev-vdW-DF2": 0.85, "RPBE": 0.87, "BEEF-vdW": 0.95, "r²SCAN+rVV10": 0.96, "range": "0.11 eV, 12% of their mean size", "signs": "agree"}, "in_rev-vdW-DF2": {"move_off_the_site_Å": 0.02, "height_over_the_clean_face's_outermost_atoms_Å": -4.44, "nearest_neighbours_Å": {"W": [2.77, 2.77, 2.79, 2.79, 2.79, 2.79, 2.81, 2.81, 3.12, 3.12, 3.13, 3.13, 3.16, 3.16]}, "bader_charge_e": -1.14, "largest_move_of_a_film_atom_Å": 0.05, "it_and_its_neighbours_Å": "Pt 0.00 0.00 -4.44; W 1.32 -0.93 -6.69; W -1.32 0.93 -6.69; W 2.63 0.93 -4.41; W 0.00 2.79 -4.41; W -0.01 -2.79 -4.41; W -2.63 -0.93 -4.41; W 1.31 -0.93 -2.13; W -1.31 0.92 -2.13; W 1.28 1.81 -6.64; W -1.28 -1.81 -6.64; W 2.55 -1.81 -4.42; W -2.55 1.80 -4.42; W 1.28 1.81 -2.20; W -1.28 -1.81 -2.20"}}], "run_times": ["rev-vdW-DF2 single points on a crystal at several volumes in VASP, 2 runs (1 atoms): 353 to 403 s each on 16 vCPUs (AMD EPYC, Intel Xeon).", "RPBE single points on a crystal at several volumes in VASP, 2 runs (1 atoms): 21 s each on 16 vCPUs (AMD EPYC).", "BEEF-vdW single points on a crystal at several volumes in VASP, 2 runs (1 atoms): 228 to 467 s each on 16 vCPUs (AMD EPYC, Intel Xeon).", "r²SCAN+rVV10 single points on a crystal at several volumes in VASP, 2 runs (1 atoms): 94 to 132 s each on 16 vCPUs (AMD EPYC).", "a search with the learned potential PET-MAD, 4 runs (48 atoms): 32 to 60 s each on 16 vCPUs (AMD EPYC, Intel Xeon).", "rev-vdW-DF2 relaxation of a slab in VASP, with the learned potential PET-MAD choosing the steps, 5 runs (48 atoms): 717 to 925 s each on 16 vCPUs (AMD EPYC, Intel Xeon).", "rev-vdW-DF2 single point on a slab in VASP, with Bader's charges by critic2, 4 runs (48 atoms): 610 to 1,411 s each on 16 vCPUs (AMD EPYC, Intel Xeon).", "RPBE, BEEF-vdW and r²SCAN+rVV10 single points on a slab in VASP, 4 runs (48 atoms): 2,260 to 3,936 s each on 16 vCPUs (AMD EPYC, Intel Xeon).", "rev-vdW-DF2 test for spin in VASP, 4 runs (48 atoms): 1,117 to 1,781 s each on 16 vCPUs (AMD EPYC, Intel Xeon)."]}